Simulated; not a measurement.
{"formula": "VPdSi", "space_group": "Pnma", "property": "plasma frequency and Fermi velocity", "method": {"name": "r²SCAN", "program": "The DFT code and BoltzTraP2 26.3.1", "known_error": "In our tests on 28 metals, its plasma frequencies missed the measured ones by 13% in the median and were mostly too high, most of all in the magnets Fe and FeSn, at 1.7 and 2.6 times the measured."}, "notes": ["BoltzTraP2 interpolated the bands from 540 irreducible k-points. The sums over the Fermi surface are at 300 K, without spin–orbit coupling. The plasma frequency is Drude's, unscreened. All electrons are taken to have one mean free path λ, which isn't calculated. Correlations that make electrons heavier are left out.", "These are the figures of the magnetic order that is given, and can change much with that order.", "The remaining notes are on the crystal's structure and ground state.", "r²SCAN can give a metal moments that are too large, or that the real one lacks, and can choose the wrong order.", "r²SCAN's large moments on V made several metals' volumes over 5% too large in our tests."], "caution": "Some of these results are doubtful; see the notes after them.", "values": {"plasma_frequency_eV": 0.82, "rms_fermi_velocity_1e5_m_per_s": 2.11, "resistivity_times_mean_free_path_1e-16_ohm_m2": 171, "lowest_plasma_frequency_eV": 0.72, "highest_plasma_frequency_eV": 0.97, "resistivity_times_mean_free_path_along_best_axis_1e-16_ohm_m2": 139, "resistivity_times_mean_free_path_along_worst_axis_1e-16_ohm_m2": 194}, "structure": {"cell": {"a": 6.151, "b": 3.821, "c": 7.269}, "sites": [["V", "4c", 0.0294, 0.25, 0.1755], ["Pd", "4c", 0.1489, 0.25, 0.5629], ["Si", "4c", 0.2554, 0.25, 0.8752]], "relaxed_in": "r²SCAN", "starting_structure": "a calculated one from the Alexandria database"}, "ground_state": {"method": "r²SCAN", "program": "dft", "energy_above_hull_meV_per_atom": 56, "magnetic_order": "antiferromagnetic"}, "notes_on_the_results": {"notes": ["The plasma frequency is 0.97 eV along b, 0.73 along c and 0.72 along a, with a root mean square of 0.82. On their own k-mesh, these sums have 0.082 states per eV and atom at the Fermi level.", "The resistivity times λ is 139 × 10⁻¹⁶ Ω m² along b, 191 along a and 194 along c, with a harmonic mean of 171.", "In this method it has few carriers, whose number rests on a slight overlap of the bands, so these figures are only rough."]}, "run_times": {"this_property": ["r²SCAN single point with band energies, 5 runs (12 atoms, 540 k-points, spin-polarised): from 30 s (bands at 84 k-points) to 59 s (bands at 320 k-points) on 16 vCPUs (AMD EPYC), summing to 4.1 min.", "BoltzTraP2, band interpolation and Boltzmann transport, 3 runs (12 atoms, 14 bands): from 4 s (84 irreducible k-points) to 5 s (540 irreducible k-points) on 4 vCPUs (Intel Xeon), summing to 13 s.", "Together these used 66 vCPU-minutes."]}}